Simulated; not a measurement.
{"formula": "Li4SrIn8", "space_group": "I4/mmm", "property": "electric field gradients and quadrupole couplings", "method": {"name": "r²SCAN", "program": "dft", "known_error": "In our tests on 74 crystals, 83 quadrupole couplings of various elements lay typically 10% from the measured ones, and within 25% four times in five, though small ones can be far off."}, "notes": ["The gradients are for atoms at rest. Vzz is the tensor's principal value of largest size. A coupling is the size of eQVzz/h, for the isotope's tabulated quadrupole moment Q (Stone, IAEA, INDC(NDS)-0833, 2021). A site's number counts its element's sites in the structure's order.", "Spin–orbit coupling is left out, which can move the gradients at and beside In. In our tests it moved some heavy elements' by next to nothing, and Bi's in Bi₂Se₃ by over half."], "caution": "Some of these results are doubtful; see the notes after them.", "structure": {"cell": {"a": 9.946, "c": 5.958}, "sites": [["Li", "8f", 0.25, 0.25, 0.25], ["Sr", "2a", 0, 0, 0], ["In", "8i", 0.3441, 0, 0], ["In", "8j", 0.2746, 0.5, 0]], "relaxed_in": "r²SCAN", "starting_structure": "a calculated one from the Alexandria database"}, "values": {"sites": {"Li": {"Vzz_1e21_V_per_m2": 0.02}, "Sr": {"Vzz_1e21_V_per_m2": 1.75, "asymmetry": 0.0, "isotope": "87Sr", "quadrupole_coupling_size_MHz": 12.9, "highest_NQR_line_MHz": 2.15}, "In1": {"Vzz_1e21_V_per_m2": 8.07, "asymmetry": 0.14, "Vzz_axis": "along c", "isotope": "115In", "quadrupole_coupling_size_MHz": 151, "highest_NQR_line_MHz": 25.1}, "In2": {"Vzz_1e21_V_per_m2": 4.53, "asymmetry": 0.57, "Vzz_axis": "at right angles to c", "isotope": "115In", "quadrupole_coupling_size_MHz": 84.5, "highest_NQR_line_MHz": 13.7}}}, "ground_state": {"method": "r²SCAN", "program": "dft", "energy_above_hull_meV_per_atom": 34, "magnetic_order": "none"}, "notes_on_the_results": {"notes": ["By Löwdin's projections, In1's p orbital along the axis of Vzz holds 0.59 electrons, and the two across it 0.75 each on average; In2's p orbital along the axis of Vzz holds 0.65 electrons, and the two across it 0.79 each on average. These counts move charge from anions to cations, so they compare only between sites with like neighbours, and to about 0.03 electron. In our tests an imbalance of under 0.2 electron followed the gradient poorly.", "At Li and Sr, a coarser mesh of k-points may change the gradient by up to a quarter, or by 0.04 × 10²¹ V/m² where it is small.", "At Li the asymmetry comes out as 0.51, and 7Li's coupling and highest NQR line as 0.017 and 0.009 MHz. Only Vzz is given as a value, and it shows only that the gradient is near zero, since in a metal so small a one may be mostly the k-mesh's noise."]}, "run_times": {"this_property": ["r²SCAN single point with electric field gradients (13 atoms, 768 k-points): 13 s on 16 vCPUs (Intel Xeon).", "r²SCAN single point with electric field gradients (13 atoms, 320 k-points): 26 s on 4 vCPUs (Intel Xeon).", "r²SCAN single point (13 atoms, 320 k-points): 39 s on 4 vCPUs (Intel Xeon).", "Together these used 7.8 vCPU-minutes."]}}